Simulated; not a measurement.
{"material": "amorphous B₄₆Si₃₁Zr₂₃ oxide", "family": "silicate glasses and oxynitrides", "design": {"base": "B", "second": "Si", "second_percent": 31, "third": "Zr", "third_percent": 23, "fourth": null, "fourth_percent": 0, "nitrogen": 0}, "nominal_atomic_percent": {"B": 16.61, "O": 63.9, "Si": 11.19, "Zr": 8.3}, "method": "One cell of this glass, which learned potentials quenched from the melt and DFT then relaxed. One cell's values scatter about the glass's. Springs kept the hot anions from pairing. So fast a quench leaves more disorder than a real glass has, and the composition may really crystallise or unmix. VASP then calculated the cells in r²SCAN+rVV10 at one k-point, without spin. A cell counts as relaxed if no force is over 0.15 eV/Å. A learned potential proposes how the ions follow a strain or a field, and directions in which it slides are pinned. That can leave one cell's modulus a fifth too high. The moduli are Voigt's averages, an upper bound. Neighbours are counted within 1.32 times the cation's usual distance to its three nearest anions, and their means are over the cations. The mean bond length averages each kind of bond's median. The formation energy is from the elements' crystals and molecules, whose runs had their own cutoff and k-meshes, with no correction. The electrons' responses are plain r²SCAN's. The spectrum is of independent electrons on a finer mesh, with the empty bands raised by HSE06's shift. Tauc's line is fitted where α is 30,000 to 200,000 per cm, and no gap is given where it ends well below the cells' lowest transitions. The index is at 633 nm, from ε∞ in a finite field, with that spectrum's dispersion.", "check_against_measurements": {"summary": "Against measurements on dense films and bulk glasses of oxides and oxynitrides, this method's mean error, and its root-mean-square error in a change, were: density 1% low and 5% (45 cases); Young's modulus 18% low and 21% (29 cases); index 1% high and 3% (34 cases); dielectric constant κ 3% low and 37% (76 cases); Tauc gap 13% low and 23% (31 cases, and 1 with no value). Over amorphous materials of all sorts, they were 1% high and 2% for 50 bond lengths, and 1% high and 13% for 53 coordination numbers. No formation energy or thermal conductivity was compared.", "properties": {"density": {"bar": "met", "least_change_taken_as_resolved": "12%"}, "Young's modulus": {"bar": "missed, with an error in a change of 21% (23% among films), against a bar of 11% and 64% for predicting no change", "least_change_taken_as_resolved": "26%"}, "refractive index": {"bar": "missed, with an error in a change of 4.1% among films, against a bar of 3.5% and 19% for predicting no change", "least_change_taken_as_resolved": "7%"}, "dielectric constant κ": {"bar": "missed, with an error in a change of 37% (45% among films), against a bar of 15% and 90% for predicting no change", "least_change_taken_as_resolved": "57%"}, "Tauc gap": {"bar": "missed, with an error in a change of 23%, against a bar of 9% and 39% for predicting no change", "least_change_taken_as_resolved": "26%"}, "mean bond length": {"bar": "missed, with an error in a change of 2.7% among films, against a bar of 2% and 22% for predicting no change", "least_change_taken_as_resolved": "4%"}, "mean coordination number": {"bar": "missed, with an error in a change of 13% (15% among films), against a bar of 10% and 69% for predicting no change", "least_change_taken_as_resolved": "17%"}}}, "atoms_in_the_cell": {"B": 16, "O": 62, "Si": 11, "Zr": 8}, "density_g_per_cm3": 2.923, "youngs_modulus_gpa": 72.577, "mean_coordination": 4.0, "mean_bond_length_angstrom": 1.68, "formation_energy_ev_per_atom": -2.935, "static_dielectric_constant": 6.039, "refractive_index": 1.65, "tauc_gap_ev": 5.772, "bulk_modulus_gpa": 41.617, "shear_modulus_gpa": 30.007, "electronic_dielectric_constant": 2.672, "hse06_gap_between_levels_at_gamma_ev": 5.845, "failures": [], "structure_from_the_learned_potential": {"cubic_cell_side_angstrom": 10.757, "positions_angstrom": {"B": [[7.954, 8.13, 5.221], [3.791, 9.664, 4.512], [1.316, 8.841, 3.713], [9.29, 8.906, 1.013], [5.599, 2.74, 3.286], [8.796, 5.998, 10.217], [10.472, 7.768, 5.584], [5.989, 7.053, 6.167], [1.597, 4.649, 1.558], [4.306, 2.968, 7.064], [2.497, 6.645, 3.66], [0.616, 7.122, 7.842], [10.08, 4.473, 2.683], [4.288, 2.537, 9.574], [6.137, 4.956, 7.49], [9.253, 2.13, 3.236]], "O": [[6.772, 8.206, 6.064], [0.804, 7.617, 9.115], [2.431, 9.422, 4.693], [7.915, 8.669, 0.935], [9.932, 7.845, 1.592], [8.97, 5.216, 2.877], [0.493, 5.131, 2.261], [8.291, 2.195, 7.022], [9.83, 9.996, 0.465], [5.557, 2.835, 9.885], [7.042, 0.384, 5.647], [6.071, 6.522, 2.473], [1.81, 7.65, 3.038], [8.563, 6.531, 8.977], [9.65, 3.624, 8.704], [4.427, 10.453, 5.428], [1.365, 10.42, 7.856], [6.354, 6.337, 7.316], [9.033, 8.11, 6.06], [8.32, 3.068, 0.202], [1.006, 2.492, 7.645], [8.739, 2.18, 4.499], [5.513, 1.487, 3.844], [2.094, 3.387, 1.713], [1.525, 1.404, 5.353], [4.862, 5.148, 0.676], [6.244, 2.922, 2.124], [4.489, 9.099, 3.48], [3.787, 2.693, 8.321], [7.37, 0.292, 10.493], [8.995, 1.122, 2.39], [4.999, 4.422, 6.964], [1.005, 3.128, 10.195], [7.744, 5.788, 0.335], [10.084, 5.829, 10.611], [3.541, 5.927, 3.002], [0.678, 3.981, 5.534], [10.465, 6.449, 5.104], [3.439, 2.047, 10.559], [5.141, 2.018, 6.464], [0.183, 8.757, 4.636], [3.11, 3.382, 6.157], [9.281, 9.298, 8.6], [7.946, 7.987, 3.924], [3.271, 10.294, 1.56], [7.104, 4.254, 8.117], [5.1, 6.652, 5.307], [9.07, 4.711, 6.431], [5.027, 3.794, 3.947], [4.063, 7.716, 1.222], [0.496, 8.044, 6.816], [10.118, 3.128, 2.807], [1.268, 0.969, 0.878], [6.549, 8.776, 9.419], [9.705, 0.207, 5.987], [2.362, 6.198, 4.918], [10.284, 1.153, 9.461], [2.108, 5.573, 0.695], [1.402, 9.097, 0.253], [0.521, 5.789, 7.528], [0.983, 9.886, 2.801], [5.676, 9.724, 1.132]], "Si": [[4.377, 9.176, 1.861], [2.019, 2.365, 0.45], [1.565, 2.778, 6.166], [6.813, 9.589, 0.028], [0.112, 2.603, 8.963], [8.526, 3.683, 7.556], [5.517, 0.914, 5.361], [8.459, 1.194, 5.758], [4.635, 6.28, 1.755], [1.679, 10.238, 1.41], [10.59, 5.229, 6.133]], "Zr": [[0.848, 10.387, 5.974], [6.511, 3.915, 0.451], [0.239, 9.837, 9.33], [0.774, 6.997, 0.441], [8.002, 6.817, 2.281], [7.872, 8.094, 8.076], [8.922, 1.267, 0.405], [4.0, 5.003, 5.045]]}}, "structure_relaxed_by_dft": {"cubic_cell_side_angstrom": 10.777, "positions_angstrom": {"B": [[7.979, 8.157, 5.228], [3.795, 9.683, 4.513], [1.314, 8.863, 3.718], [9.324, 8.936, 1.018], [5.615, 2.742, 3.29], [8.825, 6.002, 10.233], [10.49, 7.793, 5.593], [6.014, 7.054, 6.174], [1.592, 4.652, 1.586], [4.314, 2.968, 7.068], [2.5, 6.659, 3.669], [0.607, 7.15, 7.86], [10.093, 4.485, 2.701], [4.293, 2.537, 9.589], [6.146, 4.961, 7.5], [9.264, 2.124, 3.246]], "O": [[6.794, 8.214, 6.078], [0.805, 7.645, 9.134], [2.434, 9.445, 4.693], [7.944, 8.703, 0.948], [9.964, 7.859, 1.572], [8.982, 5.239, 2.892], [0.498, 5.134, 2.303], [8.307, 2.2, 7.038], [9.863, 10.03, 0.472], [5.563, 2.837, 9.914], [7.053, 0.388, 5.66], [6.08, 6.549, 2.453], [1.81, 7.663, 3.047], [8.583, 6.533, 8.99], [9.662, 3.634, 8.724], [4.437, 10.471, 5.429], [1.365, 10.457, 7.862], [6.363, 6.345, 7.335], [9.057, 8.134, 6.068], [8.341, 3.075, 0.202], [1.004, 2.514, 7.659], [8.758, 2.174, 4.516], [5.518, 1.483, 3.842], [2.085, 3.383, 1.729], [1.513, 1.413, 5.356], [4.867, 5.149, 0.68], [6.274, 2.945, 2.132], [4.491, 9.108, 3.481], [3.8, 2.689, 8.331], [7.395, 0.294, 10.53], [9.014, 1.104, 2.402], [5.01, 4.423, 6.966], [1.001, 3.14, 10.218], [7.768, 5.798, 0.334], [10.114, 5.838, 10.635], [3.541, 5.93, 3.0], [0.675, 3.998, 5.55], [10.484, 6.466, 5.12], [3.429, 2.058, 10.57], [5.151, 2.02, 6.464], [0.18, 8.779, 4.641], [3.111, 3.381, 6.167], [9.312, 9.292, 8.638], [7.969, 8.008, 3.927], [3.277, 10.315, 1.567], [7.114, 4.258, 8.131], [5.152, 6.636, 5.29], [9.079, 4.716, 6.442], [5.042, 3.794, 3.957], [4.044, 7.725, 1.225], [0.497, 8.074, 6.83], [10.112, 3.134, 2.808], [1.267, 0.971, 0.872], [6.585, 8.781, 9.447], [9.72, 0.206, 6.022], [2.38, 6.213, 4.934], [10.306, 1.164, 9.473], [2.101, 5.575, 0.714], [1.416, 9.125, 0.247], [0.487, 5.815, 7.553], [0.983, 9.903, 2.798], [5.681, 9.718, 1.125]], "Si": [[4.379, 9.187, 1.861], [2.014, 2.375, 0.455], [1.563, 2.788, 6.174], [6.837, 9.605, 0.036], [0.11, 2.617, 8.98], [8.538, 3.69, 7.574], [5.527, 0.913, 5.363], [8.474, 1.193, 5.777], [4.631, 6.289, 1.756], [1.683, 10.263, 1.41], [10.599, 5.244, 6.148]], "Zr": [[0.849, 10.409, 5.978], [6.528, 3.925, 0.449], [0.253, 9.87, 9.347], [0.786, 7.015, 0.429], [8.015, 6.838, 2.282], [7.896, 8.103, 8.096], [8.954, 1.274, 0.417], [4.017, 5.006, 5.048]]}}, "run_times": ["melt and quench on the learned potential PET-MAD-S 1.6 (with VASP's single points, to correct its pressure), 6 runs (97 atoms): 2,841 to 3,114 s each on 4 vCPUs (Intel Xeon).", "r²SCAN+rVV10 relaxation in VASP, 6 runs (97 atoms): 246 to 377 s each on 16 vCPUs (AMD EPYC, Intel Xeon).", "r²SCAN response to a field in VASP, 4 runs (97 atoms): 883 to 1,540 s each on 16 vCPUs (Intel Xeon).", "r²SCAN response to a field in VASP (again, by damped steps, as the Born charges had missed their sum rule), 3 runs (97 atoms): 1,080 to 2,720 s each on 16 vCPUs (AMD EPYC, Intel Xeon).", "r²SCAN+rVV10 force constants in VASP, 4 runs (97 atoms): 456 to 765 s each on 16 vCPUs (AMD EPYC, Intel Xeon).", "r²SCAN+rVV10 elastic constants in VASP, 5 runs (97 atoms): 722 to 1,010 s each on 16 vCPUs (AMD EPYC, Intel Xeon).", "HSE06 levels in VASP, 4 runs (97 atoms): 101 to 162 s each on 16 vCPUs (AMD EPYC, Intel Xeon).", "r²SCAN optical spectrum in VASP, 4 runs (97 atoms): 413 to 705 s each on 16 vCPUs (AMD EPYC, Intel Xeon).", "r²SCAN+rVV10 elastic constants in VASP, with no result: 1,069 s on 16 vCPUs (AMD EPYC)."]}